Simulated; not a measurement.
{"formula": "SrHI3O9", "space_group": "P2_1/c", "property": "relaxed structure and ground state", "method": {"name": "optB86b-vdW", "program": "VASP 6.6.1", "in_general": "The crystal is relaxed with density functional theory in VASP, a plane-wave PAW code, using optB86b-vdW, a nonlocal van der Waals functional, with spin. DFT starts from a learned potential's guess (PET-MAD or PET-OMat) where that lies near the starting structure, and from the starting structure too where the guess goes far. A few collinear magnetic orders are tried wherever a moment survives, and the relaxation keeps the starting symmetry unless such an order lowers it. All this is at 0 K, for perfectly ordered crystals, without zero-point energy, spin–orbit coupling or a Hubbard U. VASP gives the energies, forces and stresses, and our own optimiser moves the atoms and the cell, with the stress corrected for the finite cutoff."}, "structure": {"cell": {"a": 7.041, "b": 15.92, "c": 7.312, "beta": 93.48}, "sites": [["Sr", "4e", 0.2426, 0.0424, 0.3817], ["H", "4e", 0.0469, 0.63, 0.8061], ["I", "4e", 0.1497, 0.2298, 0.0346], ["I", "4e", 0.2671, 0.5267, 0.384], ["I", "4e", 0.3812, 0.6874, 0.8567], ["O", "4e", 0.114, 0.5173, 0.1744], ["O", "4e", 0.1385, 0.1846, 0.2691], ["O", "4e", 0.1592, 0.1619, 0.6252], ["O", "4e", 0.1722, 0.0568, 0.0231], ["O", "4e", 0.1732, 0.6114, 0.7585], ["O", "4e", 0.216, 0.742, 0.4631], ["O", "4e", 0.4133, 0.2177, 0.0177], ["O", "4e", 0.4421, 0.6154, 0.0444], ["O", "4e", 0.4801, 0.026, 0.804]], "relaxed_in": "optB86b-vdW", "starting_structure": "a calculated one from the Open Quantum Materials Database", "before_relaxation": {"space_group": "P2_1/c", "cell": {"a": 6.987, "b": 15.782, "c": 7.273, "beta": 93.35}, "sites": [["Sr", "4e", 0.2431, 0.0421, 0.3818], ["H", "4e", 0.044, 0.6308, 0.8079], ["I", "4e", 0.1469, 0.2299, 0.0326], ["I", "4e", 0.2676, 0.5269, 0.3857], ["I", "4e", 0.3812, 0.6879, 0.8569], ["O", "4e", 0.1152, 0.5178, 0.1747], ["O", "4e", 0.1366, 0.1853, 0.27], ["O", "4e", 0.1562, 0.1611, 0.6247], ["O", "4e", 0.1704, 0.0576, 0.0233], ["O", "4e", 0.1725, 0.6124, 0.7589], ["O", "4e", 0.215, 0.7399, 0.4627], ["O", "4e", 0.4126, 0.218, 0.0163], ["O", "4e", 0.4408, 0.6156, 0.046], ["O", "4e", 0.4823, 0.0265, 0.8063]]}}, "values": {"volume_Å3_per_atom": 14.61, "density_g_per_cm3": 4.98, "formation_energy_eV_per_atom": -0.984, "band_gap_eV": 3.02, "least_direct_gap_eV": 3.02, "magnetic_order": "none"}, "notes_on_the_results": {"notes": ["Relaxed SrHI₃O₉: space group P2_1/c, 56 atoms in the primitive cell, 14.61 Å³ per atom, 4.98 g/cm³", "Neighbours: Sr has 9 O (8 at 2.50 to 2.70 and 1 at 3.08 Å) [1 more O at 3.43 Å]. H has 1 O at 1.02 Å, and faces 1 O at 1.65 Å (O–H···O 178°). I1 and I3 have 4 O (3 at 1.82 to 2.00 and 1 at 2.25 to 2.37 Å). I2 has 3 O (1 at 1.82, 1 at 1.83 and 1 at 1.84 Å) [IO₃ trigonal pyramid]. O1 has 1 I at 1.83 Å and 2 Sr at 2.55 and 2.56 Å. O2 has 2 I at 1.87 and 2.37 Å and 1 Sr at 2.50 Å. O3 has 1 H at 1.65 Å on another atom, 1 I at 1.85 Å and 1 Sr at 2.70 Å. O4 and O9 have 1 I at 1.82 to 1.84 Å and 1 Sr at 2.65 to 2.68 Å. O5 has 1 H at 1.02 Å, 1 I at 2.00 Å and 1 Sr at 2.64 Å. O6 has 1 I at 1.83 Å. O7 has 2 I at 1.88 and 2.25 Å (121° apart). O8 has 1 I at 1.82 Å and 2 Sr at 2.54 and 3.08 Å.", "Formation energy: −0.984 eV per atom, from fcc Sr (space group Fm-3m), H₂ molecules, solid I₂ (space group Cmce) and O₂ molecules.", "Magnetism: no moments survive from a start with parallel spins.", "Band gap (optB86b-vdW): 3.02 eV, direct, at the zone-boundary point k = (0.5, 0, 0). Here k is in the reciprocal axes of the conventional cell."]}, "run_times": {"this_calculation": ["The learned potential PET-MAD, first guess at the structure, which DFT may not use (56 atoms): 27 s on 4 vCPUs (AMD EPYC).", "VASP, optB86b-vdW single point, 2 runs (56 atoms): 9.7 min (8 k-points, spin-polarised, light settings) and 12 min (24 k-points) on 32 vCPUs (AMD EPYC).", "The learned potential PET-OMat, finite-difference Hessian to precondition DFT's relaxation (56 atoms): 18 s on 4 vCPUs (Intel Xeon).", "VASP, optB86b-vdW relaxation (56 atoms, 8 k-points, 4 steps): 14 min on 32 vCPUs (Intel Xeon).", "VASP, optB86b-vdW single point with band energies (56 atoms, 16 k-points, bands at 61 k-points): 24 min on 32 vCPUs (AMD EPYC).", "Together these used 32 vCPU-hours."]}}